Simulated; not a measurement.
{"formula": "RbTl4Br5", "space_group": "Immm", "property": "effective masses", "method": {"name": "r²SCAN+rVV10 without spin–orbit coupling or phonons, as the bare bands' conductivity masses, averaged over each edge's carriers at 300 K", "program": "The DFT code and BoltzTraP2 26.3.1", "known_error": "Without spin–orbit coupling, masses in compounds of Tl, Pb, Bi, Po or At can be far off, and in our tests on two lead chalcogenides were about four times the measured ones or more."}, "notes": ["A carrier's mass is the harmonic mean over directions.", "The distance to the next band is the least at one k-point, among the states within 0.1 eV of the edge.", "Spin–orbit coupling on its heavy atoms can change the masses markedly.", "Coordinates of k are in the reciprocal axes of the conventional cell.", "The remaining notes are on the crystal's structure and ground state.", "Without spin–orbit coupling, the gap in r²SCAN+rVV10 of a halide of Tl or Pb is typically about 10% too narrow.", "With spin–orbit coupling a gap in r²SCAN+rVV10 is usually too narrow, so it needn't be nearer the real one than the gap without."], "structure": {"cell": {"a": 4.703, "b": 6.643, "c": 23.504}, "sites": [["Rb", "2a", 0, 0, 0], ["Tl", "4i", 0, 0, 0.2022], ["Tl", "4i", 0, 0, 0.3995], ["Br", "2d", 0.5, 0, 0.5], ["Br", "4j", 0.5, 0, 0.1036], ["Br", "4j", 0.5, 0, 0.3015]], "relaxed_in": "r²SCAN+rVV10", "starting_structure": "a calculated one from the Alexandria database"}, "values": {"electron_mass_mₑ": 0.58, "electron_masses_by_direction_mₑ": {"along b": 0.39, "along a": 0.4, "along c": 7.3}, "electron_density_of_states_mass_mₑ": 1.1, "effective_density_of_conduction_states_at_300_K_per_cm3": 3e+19, "conduction_bottom_at": "near k = (0, 0.5, 0)", "distance_to_the_next_conduction_band_eV": 0.2, "hole_mass_mₑ": 0.76, "hole_masses_by_direction_mₑ": {"along b": 0.42, "along a": 0.7, "along c": 7.4}, "hole_density_of_states_mass_mₑ": 1.8, "effective_density_of_valence_states_at_300_K_per_cm3": 6.1e+19, "valence_top_at": "zone-boundary point k = (0.5, 0.5, 0.5)", "distance_to_the_next_valence_band_eV": 0.21}, "ground_state": {"method": "r²SCAN+rVV10", "program": "dft", "energy_above_hull_meV_per_atom": 29, "magnetic_order": "none"}, "notes_on_the_results": {"notes": ["The valence band comes within 0.02 eV of its top at a point near k = (0, 0.5, 0) too."]}, "run_times": {"this_property": ["r²SCAN+rVV10 single point with band energies, 5 runs (10 atoms, 25 k-points): from 6 s (bands at 107 k-points) to 39 s (bands at 320 k-points) on 16 vCPUs, summing to 96 s.", "r²SCAN+rVV10 single point with band energies (10 atoms, 25 k-points, bands at 1 k-point): 10 s on 4 vCPUs (Intel Xeon).", "BoltzTraP2, band interpolation and Boltzmann transport (10 atoms, 5 bands, 311 irreducible k-points): 4 s on 4 vCPUs (Intel Xeon).", "Together these used 27 vCPU-minutes."]}}